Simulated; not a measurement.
{"formula": "Sc2Tl", "space_group": "P6_3/mmc", "property": "Bader charges", "method": {"name": "r²SCAN, with Bader's analysis of the density", "program": "our DFT code", "known_error": "In our tests on over 100 crystals, our DFT code's and VASP's mean charges of an element differed by 0.01 e in the median, and by about 0.3 e at most, in perchlorates, where our DFT code's match a calculation with all the electrons."}, "notes": ["Sites are numbered by element in the order of the structure's list, and are given only where an element's atoms differ by 0.05 e or more.", "A range is over the atoms of one site, which the magnetic order or its distortion makes unlike.", "A Bader charge is not an oxidation state: in a salt it's usually smaller, and in an alloy it also counts how the atoms share the space.", "Our own script averages the atoms' charges, and gives any maximum of the density on a bond between two like atoms of a non-metal or metalloid to those atoms.", "Electrons between the atoms, as in an electride, count as an atom's unless the density has a maximum there.", "The values leave out spin–orbit coupling.", "The remaining notes are on the crystal's structure and ground state.", "r²SCAN can give a metal moments that are too large, or that the real one lacks, and can choose the wrong order."], "caution": "The crystal's structure or ground state is in some doubt; see the notes after the results.", "structure": {"cell": {"a": 5.042, "c": 6.275}, "sites": [["Sc", "2a", 0, 0, 0], ["Sc", "2c", "1/3", "2/3", 0.25], ["Tl", "2d", "1/3", "2/3", 0.75]], "relaxed_in": "r²SCAN", "starting_structure": "a calculated one from the Open Quantum Materials Database"}, "values": {"mean_charges_e": {"Sc": 1.24, "Tl": -2.48}, "charges_of_unlike_sites_e": {"Sc1": 1.17, "Sc2": 1.32, "Tl": {"from": -2.51, "to": -2.46}}, "mean_basin_volumes_Å3": {"Sc": 14.4, "Tl": 40.2}}, "ground_state": {"method": "r²SCAN", "program": "our DFT code", "energy_above_hull_meV_per_atom": 0, "magnetic_order": "antiferromagnetic"}, "notes_on_the_results": {"notes": ["The remaining notes are on the crystal's structure and ground state.", "In its magnetic order, a distortion shifts atoms by up to 0.06 Å, which is averaged out in the structure that is given."]}, "run_times": {"this_property": ["Our DFT code, r²SCAN single point with Bader charges (24 atoms, 288 k-points, spin-polarised): 2.9 min on 16 vCPUs (Intel Xeon)."]}}